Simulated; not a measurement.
{"material": "amorphous SiO₂/largely crystalline HfO₂ with an oxide layer of 50% Dy and 50% Li", "family": "dipole layers between amorphous silica and largely crystalline hafnia", "design": {"dopant": "Li", "codopant": "Dy", "share": 50}, "added_cations_1e14_per_cm2": {"Dy": 3.63, "Li": 3.63}, "method": "Learned potentials made this structure. NEP89 quenched the two films, and PET-MAD relaxed them, and then, with every mass set to 25 u, melted the middle of the stack at 5000 K, held it at 3200 K for 4.5 ps, cooled it to 1400 K in 9 ps and then to 100 K, and relaxed it. r²SCAN in our DFT code at 500 eV (PAW, Γ point, dipole correction) then relaxed it for up to 12 steps, towards 0.12 eV/Å. Atoms tagged 0 stayed where the potentials put them, and those tagged 2 moved as one body. The undoped stacks' and crystalline oxides' values were calculated beforehand in our DFT code, with the same PAW files. A threshold shift is the vacuum step of a blank, which is the same stack with a layer of HfO₂, less this stack's. The learned potential is poor for open 4f shells, so it melted Y in place of Dy, and only the DFT relaxation tells the two apart. There Dy is trivalent, with its 4f electrons held in the core, so their levels are left out of the gap.", "check_against_measurements": "This method missed its check: for six elements, differences between mean shifts were 0.32 V off, where 0.25 was allowed and predicting no change gives 0.44. That supports a large change's direction, and not its size. The other quantities are unchecked. Measured with Dy alone, in other stacks: about −0.25 V from a 1 nm cap, of which an unknown share reached the interface (Van Elshocht et al., Journal of Vacuum Science and Technology B 27, 209, 2009). No measured shift was compared for Li.", "limits": "There is no silicon channel, gate metal or fixed charge, and the layer was put at the interface by hand. The potentials have no explicit long-range electrostatics. PET-MAD's energies favour large dipoles more than r²SCAN's do, so it probably exaggerates differences between layers. The slab's free faces can set its gap. The melt's height is fixed by an assumed volume for each oxide, which the added thickness mostly repeats.", "note": "This is one small glass. Its step scatters from glass to glass by 0.6 to 1.2 V, depending on the layer, so only the mean of many is a prediction. A state's shares are as our DFT code divides it among the atoms, and another division would give other shares.", "caution": "Some of these results are doubtful; see the notes after them.", "zero_of_the_shifts": "The blank only adds HfO₂ to HfO₂, which should shift nothing, yet its vacuum step lies 0.26 ± 0.05 V from that of the stack with no layer, for an unknown cause. So the zero of these shifts is unsure by about that much, and those from the blank were mostly more negative than the measured ones.", "threshold_shift_of_all_cells_V": {"mean": -0.614, "standard_error": 0.071, "cells": 128, "mean_from_the_stack_with_no_layer": -0.349}, "r2SCAN": {"vacuum_step_hafnia_less_silica_eV": -1.563, "slab_gap_eV": 3.88, "highest_filled_state_shares": {"O": 0.95, "Si": 0.04, "Hf": 0.0, "Li": 0.0, "Dy": 0.01}, "lowest_empty_state_shares": {"O": 0.42, "Si": 0.01, "Hf": 0.55, "Li": 0.01, "Dy": 0.01}, "threshold_shift_V": 0.019, "largest_force_left_eV_per_angstrom": 0.077, "dopants": {"Dy": {"effective_coordination_number": 5.44, "oxygen_bond_angstrom": 2.281, "share_of_its_oxygens_on_Si": 0.9, "share_of_its_oxygens_on_Hf": 0.4}, "Li": {"effective_coordination_number": 2.65, "oxygen_bond_angstrom": 1.943, "share_of_its_oxygens_on_Si": 0.8, "share_of_its_oxygens_on_Hf": 0.3}}, "Si_O_Si_bridges": 36, "oxygens_on_one_Si": 24, "O_O_bonds": 0}, "structure_from_the_learned_potentials": {"cell_angstrom": [10.5, 10.5, 28.0], "elements": "O Si Si Si O O O Si O O O O O O O Si O O Si Si O O Si O O Si O O Si O Si O Si O Si O O O Si O O O O O Si Si O O O Si O O O O Si O O Si O O O O O Si O Si O Si Si Si O O O O O Hf O Hf O O Hf Hf Hf Hf Hf O O O Hf O O O O Hf O Hf O O O O O O O O O O O O O Hf O Hf Hf O Hf Hf O O O O Hf Hf O O O Hf O O Hf O Hf Hf Hf O O O Hf O O O O Hf O O O Li O Li Dy O Dy O O Li O O O Dy Li Dy", "tags": "1110101001101010110001001000111010000111111011110110101010000101001110101111211111112121212222212212122212221221222111112111222111222211221221211111111111111111", "positions_angstrom": [[8.322, 1.308, 15.228], [5.607, 9.631, 9.786], [2.667, 9.77, 10.068], [6.634, 8.382, 7.293], [0.05, 3.769, 14.651], [3.826, 2.789, 8.608], [8.288, 9.301, 14.593], [9.465, 2.589, 8.06], [0.504, 2.255, 7.597], [1.404, 5.774, 15.73], [1.556, 8.68, 9.64], [0.215, 10.23, 7.554], [5.925, 8.752, 11.152], [9.564, 5.928, 5.873], [5.704, 0.677, 10.224], [0.152, 10.073, 5.919], [7.142, 6.363, 15.063], [9.497, 4.853, 11.078], [8.408, 1.641, 5.624], [4.251, 2.934, 7.068], [5.741, 6.997, 7.295], [5.874, 3.33, 10.958], [5.97, 5.375, 7.216], [7.142, 5.053, 6.152], [9.561, 6.241, 17.292], [5.689, 0.572, 5.886], [8.088, 7.968, 6.75], [10.138, 7.206, 8.184], [10.339, 3.486, 10.798], [5.603, 7.282, 13.136], [1.259, 4.131, 15.622], [8.391, 1.663, 7.259], [2.356, 5.131, 10.447], [6.766, 9.087, 8.735], [2.854, 0.858, 5.932], [1.548, 0.157, 5.259], [4.211, 0.313, 5.216], [1.734, 0.702, 9.719], [0.651, 7.342, 9.473], [9.898, 6.216, 13.376], [1.74, 6.143, 9.355], [8.385, 0.909, 12.77], [1.399, 3.777, 10.331], [4.683, 4.481, 6.769], [9.447, 6.329, 11.851], [6.397, 7.292, 11.693], [5.849, 6.102, 10.788], [9.447, 2.57, 9.695], [3.076, 2.492, 6.006], [8.337, 6.435, 18.365], [2.336, 5.698, 11.952], [6.43, 4.784, 8.651], [10.331, 7.27, 10.861], [9.149, 4.119, 7.664], [7.687, 0.171, 14.071], [2.651, 0.53, 7.542], [4.069, 9.354, 9.25], [9.586, 7.378, 6.65], [9.504, 0.503, 5.225], [8.792, 3.213, 5.225], [6.974, 1.133, 5.035], [3.889, 4.712, 10.123], [6.045, 9.573, 6.38], [5.548, 4.68, 10.094], [5.433, 1.809, 6.922], [8.686, 4.574, 6.17], [10.46, 2.581, 12.09], [3.198, 2.19, 14.574], [5.739, 6.197, 14.365], [1.196, 0.878, 8.176], [7.931, 3.726, 13.808], [10.424, 8.464, 5.753], [8.356, 2.667, 19.277], [3.25, 2.73, 17.498], [1.264, 2.698, 19.303], [1.656, 1.405, 17.353], [10.123, 1.322, 21.15], [2.976, 4.047, 18.921], [4.881, 7.958, 19.274], [6.465, 2.922, 17.278], [8.248, 1.642, 17.377], [10.109, 3.949, 18.699], [10.24, 9.65, 18.831], [6.616, 9.481, 18.762], [6.623, 5.101, 22.538], [1.35, 5.331, 18.718], [4.874, 9.053, 22.903], [4.584, 5.179, 18.453], [4.874, 7.685, 21.432], [4.543, 6.642, 15.417], [3.118, 3.85, 20.952], [6.622, 6.568, 21.144], [10.126, 3.85, 20.955], [10.122, 5.099, 22.541], [3.121, 1.321, 21.147], [9.348, 2.416, 13.7], [4.87, 3.803, 22.903], [1.375, 9.049, 22.904], [4.898, 0.03, 19.091], [10.122, 6.569, 21.148], [8.397, 10.481, 18.9], [1.375, 3.802, 22.915], [1.372, 0.992, 22.965], [8.372, 0.996, 22.964], [8.543, 5.2, 19.393], [8.369, 6.247, 22.962], [6.63, 3.848, 20.955], [4.874, 0.994, 22.957], [1.279, 8.024, 19.306], [4.873, 2.435, 21.431], [6.63, 9.098, 20.949], [4.912, 1.512, 17.535], [1.372, 7.684, 21.429], [1.372, 6.246, 22.962], [8.373, 7.686, 21.43], [1.138, 7.02, 17.534], [6.322, 8.351, 17.138], [2.657, 3.806, 14.824], [10.183, 0.82, 17.301], [3.283, 0.147, 17.205], [10.123, 10.346, 22.535], [3.195, 9.351, 18.815], [1.516, 0.07, 18.996], [4.949, 2.764, 19.342], [3.124, 6.57, 21.148], [6.625, 10.349, 22.534], [10.125, 9.098, 20.948], [1.93, 1.424, 15.223], [6.599, 4.085, 18.851], [0.056, 8.662, 17.109], [1.372, 2.437, 21.439], [8.375, 2.439, 21.437], [3.122, 10.346, 22.534], [8.378, 3.804, 22.913], [6.876, 5.927, 17.813], [5.118, 4.819, 13.784], [3.122, 5.098, 22.539], [6.626, 1.32, 21.144], [6.118, 0.392, 13.774], [4.874, 6.246, 22.965], [8.376, 9.052, 22.905], [4.976, 6.935, 17.465], [3.122, 9.098, 20.947], [3.044, 7.761, 17.398], [3.254, 10.281, 11.462], [4.908, 10.002, 12.521], [6.61, 0.415, 17.228], [9.739, 9.659, 15.73], [8.988, 5.325, 15.139], [8.346, 7.865, 19.146], [3.842, 1.991, 10.57], [3.707, 2.232, 13.015], [4.608, 2.052, 15.388], [7.18, 8.25, 15.497], [7.965, 7.031, 11.838], [0.982, 3.444, 17.018], [8.982, 3.586, 17.036], [2.995, 5.776, 13.902], [7.12, 1.891, 10.391], [5.903, 2.686, 13.601]]}, "structure_after_r2SCAN": {"cell_angstrom": [10.5, 10.5, 28.0], "elements": "O Si Si Si O O O Si O O O O O O O Si O O Si Si O O Si O O Si O O Si O Si O Si O Si O O O Si O O O O O Si Si O O O Si O O O O Si O O Si O O O O O Si O Si O Si Si Si O O O O O Hf O Hf O O Hf Hf Hf Hf Hf O O O Hf O O O O Hf O Hf O O O O O O O O O O O O O Hf O Hf Hf O Hf Hf O O O O Hf Hf O O O Hf O O Hf O Hf Hf Hf O O O Hf O O O O Hf O O O Li O Li Dy O Dy O O Li O O O Dy Li Dy", "tags": "1110101001101010110001001000111010000111111011110110101010000101001110101111211111112121212222212212122212221221222111112111222111222211221221211111111111111111", "positions_angstrom": [[8.276, 1.364, 15.0], [5.613, 9.687, 9.749], [2.673, 9.744, 10.048], [6.634, 8.382, 7.293], [-0.084, 3.934, 14.457], [3.826, 2.789, 8.608], [8.13, 9.448, 14.179], [9.465, 2.589, 8.06], [0.504, 2.255, 7.597], [1.285, 5.96, 15.538], [1.604, 8.628, 9.617], [0.215, 10.23, 7.554], [5.97, 8.832, 11.108], [9.564, 5.928, 5.873], [5.695, 0.734, 10.168], [0.152, 10.073, 5.919], [6.996, 6.497, 14.957], [9.531, 4.82, 11.131], [8.408, 1.641, 5.624], [4.251, 2.934, 7.068], [5.741, 6.997, 7.295], [5.838, 3.393, 11.002], [5.97, 5.375, 7.216], [7.142, 5.053, 6.152], [9.425, 6.44, 17.113], [5.689, 0.572, 5.886], [8.088, 7.968, 6.75], [10.138, 7.206, 8.184], [10.359, 3.453, 10.793], [5.556, 7.406, 13.015], [1.135, 4.321, 15.4], [8.391, 1.663, 7.259], [2.34, 5.116, 10.359], [6.766, 9.087, 8.735], [2.854, 0.858, 5.932], [1.548, 0.157, 5.259], [4.211, 0.313, 5.216], [1.734, 0.675, 9.716], [0.673, 7.314, 9.431], [9.874, 6.361, 13.33], [1.707, 6.082, 9.238], [7.938, 1.313, 12.53], [1.411, 3.738, 10.322], [4.683, 4.481, 6.769], [9.442, 6.348, 11.8], [6.387, 7.344, 11.596], [5.776, 6.175, 10.704], [9.458, 2.568, 9.689], [3.076, 2.492, 6.006], [8.188, 6.645, 18.166], [2.268, 5.786, 11.811], [6.43, 4.784, 8.651], [10.326, 7.26, 10.798], [9.149, 4.119, 7.664], [7.472, 0.347, 13.825], [2.651, 0.53, 7.542], [4.079, 9.388, 9.218], [9.586, 7.378, 6.65], [9.504, 0.503, 5.225], [8.792, 3.213, 5.225], [6.974, 1.133, 5.035], [3.875, 4.726, 10.061], [6.045, 9.573, 6.38], [5.523, 4.71, 10.074], [5.433, 1.809, 6.922], [8.686, 4.574, 6.17], [10.435, 2.495, 12.061], [3.066, 2.388, 14.354], [5.614, 6.31, 14.227], [1.196, 0.878, 8.176], [7.797, 3.918, 13.721], [10.424, 8.464, 5.753], [8.208, 2.878, 19.031], [3.109, 2.933, 17.271], [1.119, 2.928, 19.07], [1.519, 1.615, 17.117], [9.973, 1.555, 20.899], [2.822, 4.268, 18.673], [4.742, 8.187, 19.031], [6.342, 3.132, 17.028], [8.111, 1.829, 17.175], [9.973, 4.187, 18.467], [10.106, 9.873, 18.57], [6.466, 9.693, 18.508], [6.473, 5.334, 22.288], [1.205, 5.56, 18.491], [4.724, 9.286, 22.652], [4.433, 5.388, 18.2], [4.724, 7.918, 21.182], [4.405, 6.823, 15.229], [2.968, 4.084, 20.702], [6.472, 6.802, 20.893], [9.976, 4.083, 20.705], [9.972, 5.332, 22.291], [2.97, 1.554, 20.897], [9.193, 2.588, 13.583], [4.72, 4.037, 22.652], [1.225, 9.283, 22.654], [4.754, 0.254, 18.834], [9.972, 6.802, 20.898], [8.251, 10.693, 18.663], [1.224, 4.036, 22.664], [1.222, 1.225, 22.714], [8.222, 1.229, 22.713], [8.393, 5.407, 19.184], [8.219, 6.481, 22.711], [6.48, 4.081, 20.705], [4.724, 1.227, 22.706], [1.107, 8.253, 19.056], [4.723, 2.668, 21.181], [6.48, 9.331, 20.699], [4.775, 1.728, 17.269], [1.222, 7.917, 21.179], [1.221, 6.479, 22.712], [8.223, 7.92, 21.18], [1.001, 7.242, 17.298], [6.189, 8.558, 16.885], [2.527, 4.003, 14.599], [10.048, 1.05, 17.1], [3.141, 0.354, 16.954], [9.972, 10.58, 22.285], [3.057, 9.58, 18.56], [1.386, 0.292, 18.761], [4.81, 2.984, 19.091], [2.974, 6.803, 20.897], [6.475, 10.583, 22.284], [9.975, 9.332, 20.698], [1.786, 1.637, 15.003], [6.441, 4.293, 18.605], [-0.095, 8.877, 16.84], [1.222, 2.67, 21.188], [8.224, 2.672, 21.186], [2.972, 10.579, 22.284], [8.228, 4.037, 22.663], [6.724, 6.152, 17.63], [4.974, 4.953, 13.646], [2.971, 5.332, 22.289], [6.476, 1.554, 20.894], [5.886, 0.508, 13.7], [4.724, 6.479, 22.714], [8.226, 9.286, 22.655], [4.84, 7.149, 17.245], [2.972, 9.331, 20.697], [2.9, 7.981, 17.168], [3.242, 10.22, 11.46], [4.822, 9.922, 12.532], [6.478, 0.622, 16.976], [9.564, 9.799, 15.38], [8.846, 5.468, 15.04], [8.197, 8.084, 18.917], [3.809, 1.964, 10.538], [3.563, 2.394, 12.803], [4.468, 2.265, 15.169], [6.995, 8.441, 15.188], [7.938, 6.998, 11.732], [0.86, 3.664, 16.808], [8.849, 3.786, 16.801], [2.851, 6.003, 13.762], [7.21, 1.748, 10.657], [5.808, 2.86, 13.337]]}, "notes_on_the_results": {"known_limit": "Where our DFT code holds a lanthanide's 4f shell in the core, it uses pslibrary's PAW files with an added f projector. That projector was set by agreement with VASP, so a repeat in VASP isn't wholly independent. "}, "run_times": ["melt and quench of 2 cells with the learned potential PET-MAD, 64 runs (160 atoms): 2,082 to 7,195 s each on 4 vCPUs (AMD EPYC, Intel Xeon).", "r²SCAN relaxation in our DFT code, 128 runs (160 atoms): 103 to 866 s each on 16 vCPUs (AMD EPYC, Intel Xeon).", "HSE06 single point in our DFT code, 4 runs (160 atoms): 633 to 886 s each on 16 vCPUs (AMD EPYC, Intel Xeon)."]}